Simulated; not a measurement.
{"formula": "Fe3Te2Se", "space_group": "Cmm2", "property": "band gap", "method": {"name": "HSE06, without phonons or spin–orbit coupling, but for the values that name the coupling", "program": "dft", "known_error": "In our tests on 44 magnetic insulators of 3d metals, HSE06 missed the measured gap, mostly an edge of absorption, by 0.7 eV on average, and was usually too wide."}, "notes": ["Whether the gap is direct is judged in the zone of the magnetic cell, which is twice as large as the crystal's primitive cell and folds its bands.", "HSE06 can open a false gap in a magnetic chalcogenide, pnictide or intermetallic compound of V, Cr, Fe, Co or Ni that is really a metal, or make a real gap far too wide: in one of our tests three times the measured one.", "That is with the moments along c, and is only an estimate, since a magnet's band edges may be other states in the two methods.", "The remaining notes are on the crystal's structure and ground state.", "In square sheets of Fe in tetrahedra, r²SCAN gives moments that are too large, and often a gap. Real crystals with such sheets are mostly metals, with smaller moments or, as in FeSe and LiFeAs, no magnetic order.", "r²SCAN+rVV10 can choose the wrong magnetic order, or give one to a crystal that really has none."], "caution": "The crystal's structure or ground state is in some doubt; see the notes after the results.", "values": {"band_gap_eV": 1.09, "gap_type": "direct", "least_direct_gap_eV": 1.09, "band_gap_with_spin_orbit_eV": 1.09}, "structure": {"cell": {"a": 5.462, "b": 5.805, "c": 17.934}, "sites": [["Fe", "4c", 0.25, 0.25, 0], ["Fe", "4c", 0.25, 0.25, 0.3255], ["Fe", "4c", 0.25, 0.25, 0.651], ["Te", "2a", 0, 0, 0.2318], ["Te", "2a", 0, 0, 0.5575], ["Te", "2a", 0, 0, 0.9062], ["Te", "2b", 0, 0.5, 0.7448], ["Se", "2b", 0, 0.5, 0.0777], ["Se", "2b", 0, 0.5, 0.4032]], "relaxed_in": "r²SCAN+rVV10", "starting_structure": "a calculated one from the Materials Project"}, "ground_state": {"method": "r²SCAN+rVV10", "program": "dft", "energy_above_hull_meV_per_atom": 1, "band_gap_eV": 0.39, "band_gap_with_spin_orbit_eV": 0.39, "magnetic_order": "antiferromagnetic"}, "notes_on_the_results": {"notes": ["Spin–orbit coupling doesn't change the gap in r²SCAN+rVV10 on this structure, and so is taken not to change HSE06's.", "The coupling changes the ground state's gap by at most a third, and on average narrows its direct gaps by under a third of the least one, so the bands are taken not to be inverted by it.", "The remaining notes are on the crystal's structure and ground state.", "The crystal's relaxation began in space group P4mm with 12 atoms in the primitive cell, and didn't keep that symmetry.", "The ground state's band edges weren't searched for again with spin–orbit coupling, so its gap with that may be too wide."]}, "run_times": {"this_property": ["HSE06 single point with band energies (24 atoms, 25 k-points, bands at 6 k-points, spin-polarised): 2.1 min on 32 vCPUs (AMD EPYC)."]}}